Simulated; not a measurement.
{"formula": "Sr2IrSi", "space_group": "R3m", "property": "optical response and colour of a metal", "method": {"name": "r²SCAN+rVV10", "program": "dft", "known_error": "In our tests on 21 metals, its reflectance near 633 nm missed the measured one by 4 percentage points in the median, but by 19 to 28 in copper, TiN and AuAl₂, and in an earlier test by 38 in VN."}, "notes": ["The spectrum is that of independent particles, without local fields or spin–orbit coupling. The free electrons' damping isn't calculated, but taken as 0.1 eV. The transitions between bands are smeared by 0.1 eV, and their lifetimes, which would smooth peaks and dips, are left out.", "A reflectance is a flat surface's at normal incidence, and the colour is that of its mirror reflection in daylight. They and ε are means over polarisations. The film is free-standing and has that mean ε, and the sunlight is AM1.5G. The sphere is far smaller than the wavelength, and a value for a range is a mean over photon energy. The dip is the lowest clear local minimum from 390 to 750 nm, and its place is only rough.", "Local fields would change ε most for light polarised perpendicular to its layers.", "The lowest plasmon is taken as the first energy at which ε₁ rises through zero with an ε₂ under 2, or under 5 if that zero is sharp. The strongest peak of energy loss can lie far higher. Over 8 eV ε₁ often grazes zero, so the plasmon can be many eV wide, and another zero could have counted. Its energy hasn't been tested against measurement."], "values": {"unscreened_plasma_energy_of_free_electrons_eV": 4.23, "least_unscreened_plasma_energy_over_polarisations_eV": 2.1, "polarisation_of_plasmon_and_onset": "across c", "lowest_plasmon_eV": 11.54, "interband_onset_eV": null, "reflectance_percent": {"450 nm": 42, "550 nm": 52, "633 nm": 42, "650 nm": 45}, "permittivity_at_633_nm": {"ε1": -0.26, "ε2": 9.1}, "dip_in_reflectance": {"wavelength_nm": 620, "reflectance_percent": 41}, "interband_ε2": {"0.5 eV": 39, "0.75 eV": 16, "1 eV": 8.2, "1.25 eV": 6.0, "1.5 eV": 8.3, "2 eV": 9.2, "3 eV": 6.2, "5 eV": 2.9}, "plasmonic_quality_−ε1/ε2_at_633_nm": 0.03, "colour_CIELAB": {"L*": 75, "a*": -10, "b*": 4, "C*": 11}, "sunlight_absorbed_by_an_opaque_piece_percent": 46, "daylight_through_a_10_nm_film_percent": 41, "width_of_hyperbolic_range_eV": 0.18, "absorption_of_a_small_sphere_in_water_um2_per_um3": {"400 to 700 nm": 30, "700 to 1350 nm": 9.1}, "mean_interband_ε2_from_800_to_2500_nm": 13}, "structure": {"cell": {"a": 4.142, "c": 25.045}, "sites": [["Sr", "3a", 0, 0, 0], ["Sr", "3a", 0, 0, 0.1723], ["Ir", "3a", 0, 0, 0.4194], ["Si", "3a", 0, 0, 0.7529]], "relaxed_in": "r²SCAN+rVV10", "starting_structure": "a calculated one from the Alexandria database"}, "ground_state": {"method": "r²SCAN+rVV10", "program": "dft", "energy_above_hull_meV_per_atom": 17, "magnetic_order": "none"}, "notes_on_the_results": {"notes": ["The free electrons' plasma energy is 4.23 eV (5.0 across c and 2.1 along c). The plasmon is given for light polarised across c, where the crystal conducts best. That polarisation's ε₁ first rises through zero at 5.00 eV, but with an ε₂ of 2.6 that is too damped to count as a plasmon. With such a loss a zero counts only if its width is under a fifth of its energy, and this one's width is 4.17 eV. The lowest zero that is sharp, or has little loss, is the plasmon at 11.54 eV.", "Up to 8 eV, the mean ε₂ of the transitions between bands has local peaks of 12 at 2.2 eV and 3.3 at 5.2 eV. For light polarised across c, the ε₂ of the transitions between bands is already over 1 at 0.3 eV, the lowest energy that is looked at, so no onset is given. A clear window, in which it stays under 1 just above the plasmon, is looked for only where the plasmon lies under 5 eV.", "At 633 nm, by axis, ε is −1.6 + 9.1i across c and 2.5 + 9.0i along c. Depending on the polarisation, it reflects 45% across c and 36% along c, a contrast of 9 points.", "Between 0.5 and 5 eV, a small sphere of it in water absorbs with its most prominent peak at 3.57 eV, where its cross-section for each volume is 77 μm² per μm³ and ε is −2.1 + 3.3i for the polarisation that absorbs most. The sphere's plasmon needs ε₁ near −3.5 and a small ε₂.", "From 1.14 eV to 1.32 eV the crystal is hyperbolic: ε₁ is negative for one polarisation and positive for another, and in both larger in size than ε₂. The loss matters least at 1.27 eV, where ε is −13 + 8.5i across c and 6.0 + 4.0i along c. Its lower end is set by the positive ε₁, and just beyond it ε is 3.9 + 4.0i along c. Its upper end is set by the negative ε₁, and just beyond it ε is −9.7 + 9.8i across c."]}, "run_times": {"this_property": ["r²SCAN+rVV10 single point with independent-particle optics (4 atoms, 578 k-points, 49 empty bands, k·p interpolation between the k-points): 26 min on 4 vCPUs (AMD EPYC)."]}}